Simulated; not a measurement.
{"formula": "InSn4Se5", "space_group": "Immm", "property": "plasma frequency and Fermi velocity", "method": {"name": "r²SCAN+rVV10", "program": "The DFT code and BoltzTraP2 26.3.1", "known_error": "In our tests on 28 metals, its plasma frequencies missed the measured ones by 13% in the median and were mostly too high, most of all in the magnets Fe and FeSn, at 1.7 and 2.6 times the measured."}, "notes": ["BoltzTraP2 interpolated the bands from 410 irreducible k-points. The sums over the Fermi surface are at 300 K, without spin–orbit coupling. The plasma frequency is Drude's, unscreened. All electrons are taken to have one mean free path λ, which isn't calculated. Correlations that make electrons heavier are left out."], "values": {"plasma_frequency_eV": 2.57, "rms_fermi_velocity_1e5_m_per_s": 6.29, "resistivity_times_mean_free_path_1e-16_ohm_m2": 48.9, "lowest_plasma_frequency_eV": 2.4, "highest_plasma_frequency_eV": 2.79, "resistivity_times_mean_free_path_along_best_axis_1e-16_ohm_m2": 38.9, "resistivity_times_mean_free_path_along_worst_axis_1e-16_ohm_m2": 59.0}, "structure": {"cell": {"a": 4.237, "b": 5.945, "c": 20.992}, "sites": [["In", "2a", 0, 0, 0], ["Sn", "4i", 0, 0, 0.1985], ["Sn", "4i", 0, 0, 0.3999], ["Se", "2d", 0.5, 0, 0.5], ["Se", "4j", 0.5, 0, 0.0983], ["Se", "4j", 0.5, 0, 0.2988]], "relaxed_in": "r²SCAN+rVV10", "starting_structure": "a calculated one from the Alexandria database"}, "ground_state": {"method": "r²SCAN+rVV10", "program": "dft", "energy_above_hull_meV_per_atom": 64, "magnetic_order": "none"}, "notes_on_the_results": {"notes": ["The plasma frequency is 2.79 eV along b, 2.51 along c and 2.40 along a, with a root mean square of 2.57. On their own k-mesh, these sums have 0.17 states per eV and atom at the Fermi level.", "The resistivity times λ is 38.9 × 10⁻¹⁶ Ω m² along b, 53.4 along c and 59.0 along a, with a harmonic mean of 48.9."]}, "run_times": {"this_property": ["r²SCAN+rVV10 single point with band energies, 5 runs (10 atoms, 160 k-points): from 10 s (bands at 65 k-points) to 38 s (bands at 320 k-points) on 16 vCPUs (AMD EPYC), summing to 1.9 min.", "BoltzTraP2, band interpolation and Boltzmann transport, 3 runs (10 atoms): from 3 s (2 bands, 65 irreducible k-points) to 4 s (3 bands, 410 irreducible k-points) on 4 vCPUs (AMD EPYC), summing to 11 s.", "Together these used 32 vCPU-minutes."]}}